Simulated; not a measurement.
{"formula": "CuCNH2S2", "space_group": "P2_12_12_1", "property": "Raman spectrum", "method": {"name": "harmonic modes at Γ, from force constants, Born charges and Raman tensors by perturbation theory in r²SCAN, with Placzek's formula for a powder's areas at 532 nm and 300 K, off resonance", "program": "The DFT code, with our own scripts for the modes, their symmetries and their areas", "known_error": "In our tests on 40 insulators, half of 110 measured Raman lines were met within 1.4%, and nine in ten within 7%; the line of largest area was the one that is measured strongest in 8 of 10 crystals (whose spectra we took from memory), and no efficiency was set against a measured one."}, "notes": ["Strongest means of largest area. Widths aren't calculated, and a narrow line may stand taller.", "Only a few kinds of bond are examined in naming a mode's motion, so it may also stretch others.", "Polar modes are given at their transverse frequencies, with only the Raman area that is scattered within about 15 cm⁻¹ of those. Their longitudinal and oblique waves scatter at other frequencies, and are left out of the lines, the total and the shares.", "Copper's filled 3d levels lie too high in r²SCAN, which often makes the gap far too narrow, so the electrons' response may be several times too large.", "Stability away from Γ wasn't calculated.", "The remaining notes are on the crystal's structure and ground state.", "r²SCAN puts Cu's and Ag's filled d levels too high, so such a compound's gap is typically 0.6 to 1.1 eV too narrow, and can close."], "caution": "Some of these results are doubtful; see the notes after them.", "values": {"lines_allowed_by_symmetry": 81, "strongest_line_cm-1": 1397, "strongest_line_percent_of_area": 16, "strongest_line_efficiency_1e-9_per_cm_per_sr": 950, "total_efficiency_1e-9_per_cm_per_sr": 5800, "lines": [{"frequency_cm-1": 48, "symmetry": "A", "area_percent_of_strongest": null, "kinetic_energy_and_motion": "Cu 51%, S 38%"}, {"frequency_cm-1": 66, "symmetry": "B1", "area_percent_of_strongest": 7, "kinetic_energy_and_motion": "S 39%, N 26%, Cu 26%"}, {"frequency_cm-1": 71, "symmetry": "A", "area_percent_of_strongest": "<1", "kinetic_energy_and_motion": "S 41%, N 26%, Cu 17%; shifts CH₂NS₂ groups"}, {"frequency_cm-1": 79, "symmetry": "B2", "area_percent_of_strongest": "<1", "kinetic_energy_and_motion": "Cu 37%, S 28%, N 26%"}, {"frequency_cm-1": 88, "symmetry": "B2", "area_percent_of_strongest": "<1", "kinetic_energy_and_motion": "Cu 46%, N 23%, S 21%"}, {"frequency_cm-1": 91, "symmetry": "A", "area_percent_of_strongest": 2, "kinetic_energy_and_motion": "Cu 50%, S 32%"}, {"frequency_cm-1": 96, "symmetry": "B1", "area_percent_of_strongest": 3, "kinetic_energy_and_motion": "Cu 64%, S 27%"}, {"frequency_cm-1": 100, "symmetry": "B3", "area_percent_of_strongest": "<1", "kinetic_energy_and_motion": "Cu 85%"}, {"frequency_cm-1": 107, "symmetry": "B3", "area_percent_of_strongest": 3, "kinetic_energy_and_motion": "Cu 45%, S 43%"}, {"frequency_cm-1": 112, "symmetry": "A", "area_percent_of_strongest": 7, "kinetic_energy_and_motion": "Cu 74%, S 16%"}, {"frequency_cm-1": 120, "symmetry": "B2", "area_percent_of_strongest": 6, "kinetic_energy_and_motion": "Cu 65%, S 27%"}, {"frequency_cm-1": 127, "symmetry": "B3", "area_percent_of_strongest": 36, "kinetic_energy_and_motion": "N 49%, Cu 25%; turns CH₂NS₂ groups"}, {"frequency_cm-1": 127, "symmetry": "B2", "area_percent_of_strongest": 6, "kinetic_energy_and_motion": "S 52%, Cu 32%"}, {"frequency_cm-1": 131, "symmetry": "A", "area_percent_of_strongest": 3, "kinetic_energy_and_motion": "Cu 44%, S 26%, N 23%"}, {"frequency_cm-1": 139, "symmetry": "B1", "area_percent_of_strongest": "<1", "kinetic_energy_and_motion": "Cu 59%, S 31%"}, {"frequency_cm-1": 145, "symmetry": "B1", "area_percent_of_strongest": 2, "kinetic_energy_and_motion": "N 42%, Cu 32%"}, {"frequency_cm-1": 152, "symmetry": "B3", "area_percent_of_strongest": 12, "kinetic_energy_and_motion": "Cu 45%, S 38%"}, {"frequency_cm-1": 156, "symmetry": "B1", "area_percent_of_strongest": 2, "kinetic_energy_and_motion": "S 51%, N 21%, Cu 18%"}, {"frequency_cm-1": 162, "symmetry": "B3", "area_percent_of_strongest": 8, "kinetic_energy_and_motion": "S 62%, N 23%; turns CH₂NS₂ groups"}, {"frequency_cm-1": 164, "symmetry": "A", "area_percent_of_strongest": 24, "kinetic_energy_and_motion": "S 46%, N 31%; turns CH₂NS₂ groups"}, {"frequency_cm-1": 184, "symmetry": "B2", "area_percent_of_strongest": 9, "kinetic_energy_and_motion": "S 47%, N 31%; turns CH₂NS₂ groups"}, {"frequency_cm-1": 195, "symmetry": "B3", "area_percent_of_strongest": 10, "kinetic_energy_and_motion": "S 43%, Cu 35%; stretches Cu–S"}, {"frequency_cm-1": 196, "symmetry": "A", "area_percent_of_strongest": 7, "kinetic_energy_and_motion": "S 64%, Cu 20%; stretches Cu–S"}, {"frequency_cm-1": 202, "symmetry": "B2", "area_percent_of_strongest": "<1", "kinetic_energy_and_motion": "S 49%, Cu 35%; shifts CH₂NS₂ groups"}, {"frequency_cm-1": 203, "symmetry": "B1", "area_percent_of_strongest": 28, "kinetic_energy_and_motion": "S 61%, Cu 30%; stretches Cu–S"}, {"frequency_cm-1": 215, "symmetry": "B1", "area_percent_of_strongest": 3, "kinetic_energy_and_motion": "S 53%, Cu 26%; shifts CH₂NS₂ groups"}, {"frequency_cm-1": 216, "symmetry": "B2", "area_percent_of_strongest": "<1", "kinetic_energy_and_motion": "S 54%, Cu 15%; shifts CH₂NS₂ groups"}, {"frequency_cm-1": 226, "symmetry": "B3", "area_percent_of_strongest": "<1", "kinetic_energy_and_motion": "S 55%, N 20%; shifts CH₂NS₂ groups"}, {"frequency_cm-1": 227, "symmetry": "A", "area_percent_of_strongest": "<1", "kinetic_energy_and_motion": "S 58%, Cu 15%; stretches Cu–S"}, {"frequency_cm-1": 254, "symmetry": "B3", "area_percent_of_strongest": 7, "kinetic_energy_and_motion": "S 84%; turns CH₂NS₂ groups"}, {"frequency_cm-1": 263, "symmetry": "B2", "area_percent_of_strongest": 5, "kinetic_energy_and_motion": "S 72%; turns CH₂NS₂ groups"}, {"frequency_cm-1": 270, "symmetry": "A", "area_percent_of_strongest": 37, "kinetic_energy_and_motion": "S 73%; turns CH₂NS₂ groups"}, {"frequency_cm-1": 272, "symmetry": "B1", "area_percent_of_strongest": 6, "kinetic_energy_and_motion": "S 77%, N 15%; turns CH₂NS₂ groups"}, {"frequency_cm-1": 363, "symmetry": "B3", "area_percent_of_strongest": "<1", "kinetic_energy_and_motion": "S 79%; bends CH₂NS₂ groups"}, {"frequency_cm-1": 366, "symmetry": "A", "area_percent_of_strongest": 9, "kinetic_energy_and_motion": "S 83%; bends CH₂NS₂ groups"}, {"frequency_cm-1": 368, "symmetry": "B1", "area_percent_of_strongest": 5, "kinetic_energy_and_motion": "S 80%; bends CH₂NS₂ groups"}, {"frequency_cm-1": 376, "symmetry": "B2", "area_percent_of_strongest": 1, "kinetic_energy_and_motion": "S 83%; bends CH₂NS₂ groups"}, {"frequency_cm-1": 438, "symmetry": "B2", "area_percent_of_strongest": 2, "kinetic_energy_and_motion": "S 43%, N 33%, H 21%; bends CH₂NS₂ groups"}, {"frequency_cm-1": 439, "symmetry": "A", "area_percent_of_strongest": 23, "kinetic_energy_and_motion": "S 43%, N 34%, H 21%; bends CH₂NS₂ groups"}, {"frequency_cm-1": 440, "symmetry": "B3", "area_percent_of_strongest": 4, "kinetic_energy_and_motion": "S 45%, N 31%, H 21%; bends CH₂NS₂ groups"}, {"frequency_cm-1": 444, "symmetry": "B1", "area_percent_of_strongest": "<1", "kinetic_energy_and_motion": "S 46%, N 32%, H 20%; bends CH₂NS₂ groups"}, {"frequency_cm-1": 533, "symmetry": "B2", "area_percent_of_strongest": "<1", "kinetic_energy_and_motion": "C 73%, H 16%; bends CH₂NS₂ groups"}, {"frequency_cm-1": 533, "symmetry": "B3", "area_percent_of_strongest": "<1", "kinetic_energy_and_motion": "C 61%, H 32%; bends CH₂NS₂ groups"}, {"frequency_cm-1": 537, "symmetry": "B1", "area_percent_of_strongest": 2, "kinetic_energy_and_motion": "C 65%, H 26%; bends CH₂NS₂ groups"}, {"frequency_cm-1": 539, "symmetry": "A", "area_percent_of_strongest": 8, "kinetic_energy_and_motion": "C 82%; bends CH₂NS₂ groups"}, {"frequency_cm-1": 564, "symmetry": "A", "area_percent_of_strongest": 9, "kinetic_energy_and_motion": "H 81%, N 16%; bends CH₂NS₂ groups"}, {"frequency_cm-1": 571, "symmetry": "B2", "area_percent_of_strongest": "<1", "kinetic_energy_and_motion": "H 68%, N 20%; bends CH₂NS₂ groups"}, {"frequency_cm-1": 578, "symmetry": "B1", "area_percent_of_strongest": 11, "kinetic_energy_and_motion": "H 62%, N 19%, C 18%; bends CH₂NS₂ groups"}, {"frequency_cm-1": 586, "symmetry": "B3", "area_percent_of_strongest": "<1", "kinetic_energy_and_motion": "H 56%, C 20%, N 19%; bends CH₂NS₂ groups"}, {"frequency_cm-1": 609, "symmetry": "B2", "area_percent_of_strongest": "<1", "kinetic_energy_and_motion": "S 47%, N 25%; stretches C–S symmetrically"}, {"frequency_cm-1": 612, "symmetry": "B1", "area_percent_of_strongest": "<1", "kinetic_energy_and_motion": "S 52%, N 26%, C 16%; stretches C–S symmetrically"}, {"frequency_cm-1": 613, "symmetry": "B3", "area_percent_of_strongest": 3, "kinetic_energy_and_motion": "S 50%, N 27%, C 16%; stretches C–S symmetrically"}, {"frequency_cm-1": 614, "symmetry": "A", "area_percent_of_strongest": 62, "kinetic_energy_and_motion": "S 49%, N 25%; stretches C–S symmetrically"}, {"frequency_cm-1": 641, "symmetry": "B3", "area_percent_of_strongest": 10, "kinetic_energy_and_motion": "H 96%; bends CH₂NS₂ groups"}, {"frequency_cm-1": 645, "symmetry": "B2", "area_percent_of_strongest": "<1", "kinetic_energy_and_motion": "H 92%; bends CH₂NS₂ groups"}, {"frequency_cm-1": 646, "symmetry": "B1", "area_percent_of_strongest": 1, "kinetic_energy_and_motion": "H 98%; bends CH₂NS₂ groups"}, {"frequency_cm-1": 648, "symmetry": "A", "area_percent_of_strongest": 16, "kinetic_energy_and_motion": "H 92%; bends CH₂NS₂ groups"}, {"frequency_cm-1": 808, "symmetry": "B3", "area_percent_of_strongest": 1, "kinetic_energy_and_motion": "C 53%, H 26%, S 17%; stretches C–S antisymmetrically"}, {"frequency_cm-1": 817, "symmetry": "B2", "area_percent_of_strongest": "<1", "kinetic_energy_and_motion": "C 51%, H 28%, S 17%; stretches C–S antisymmetrically"}, {"frequency_cm-1": 821, "symmetry": "A", "area_percent_of_strongest": 21, "kinetic_energy_and_motion": "C 54%, H 26%, S 17%; stretches C–S antisymmetrically"}, {"frequency_cm-1": 830, "symmetry": "B1", "area_percent_of_strongest": 2, "kinetic_energy_and_motion": "C 55%, H 26%, S 16%; stretches C–S antisymmetrically"}, {"frequency_cm-1": 1178, "symmetry": "B1", "area_percent_of_strongest": "<1", "kinetic_energy_and_motion": "H 54%, C 30%, N 15%; bends CH₂NS₂ groups"}, {"frequency_cm-1": 1178, "symmetry": "A", "area_percent_of_strongest": 19, "kinetic_energy_and_motion": "H 54%, C 30%, N 16%; bends CH₂NS₂ groups"}, {"frequency_cm-1": 1208, "symmetry": "B3", "area_percent_of_strongest": "<1", "kinetic_energy_and_motion": "H 53%, C 31%, N 15%; bends CH₂NS₂ groups"}, {"frequency_cm-1": 1224, "symmetry": "B2", "area_percent_of_strongest": "<1", "kinetic_energy_and_motion": "H 51%, C 33%, N 16%; bends CH₂NS₂ groups"}, {"frequency_cm-1": 1396, "symmetry": "B1", "area_percent_of_strongest": 6, "kinetic_energy_and_motion": "C 59%, N 23%, H 18%; stretches C–N"}, {"frequency_cm-1": 1397, "symmetry": "A", "area_percent_of_strongest": 100, "kinetic_energy_and_motion": "C 58%, N 22%, H 20%; stretches C–N"}, {"frequency_cm-1": 1398, "symmetry": "B2", "area_percent_of_strongest": 5, "kinetic_energy_and_motion": "C 59%, N 23%, H 18%; stretches C–N"}, {"frequency_cm-1": 1405, "symmetry": "B3", "area_percent_of_strongest": 12, "kinetic_energy_and_motion": "C 58%, H 22%, N 20%; stretches C–N"}, {"frequency_cm-1": 1606, "symmetry": "B1", "area_percent_of_strongest": 1, "kinetic_energy_and_motion": "H 77%, N 19%; bends CH₂NS₂ groups"}, {"frequency_cm-1": 1608, "symmetry": "A", "area_percent_of_strongest": 4, "kinetic_energy_and_motion": "H 76%, N 20%; bends CH₂NS₂ groups"}, {"frequency_cm-1": 1610, "symmetry": "B2", "area_percent_of_strongest": 2, "kinetic_energy_and_motion": "H 77%, N 19%; bends CH₂NS₂ groups"}, {"frequency_cm-1": 1611, "symmetry": "B3", "area_percent_of_strongest": "<1", "kinetic_energy_and_motion": "H 74%, N 21%; bends CH₂NS₂ groups"}, {"frequency_cm-1": 3391, "symmetry": "B1", "area_percent_of_strongest": "<1", "kinetic_energy_and_motion": "H 96%; stretches N–H symmetrically"}, {"frequency_cm-1": 3391, "symmetry": "A", "area_percent_of_strongest": 19, "kinetic_energy_and_motion": "H 96%; stretches N–H symmetrically"}, {"frequency_cm-1": 3394, "symmetry": "B2", "area_percent_of_strongest": 1, "kinetic_energy_and_motion": "H 96%; stretches N–H symmetrically"}, {"frequency_cm-1": 3399, "symmetry": "B3", "area_percent_of_strongest": "<1", "kinetic_energy_and_motion": "H 96%; stretches N–H symmetrically"}, {"frequency_cm-1": 3523, "symmetry": "A", "area_percent_of_strongest": 6, "kinetic_energy_and_motion": "H 90%; stretches N–H antisymmetrically"}, {"frequency_cm-1": 3524, "symmetry": "B3", "area_percent_of_strongest": 1, "kinetic_energy_and_motion": "H 90%; stretches N–H antisymmetrically"}, {"frequency_cm-1": 3526, "symmetry": "B1", "area_percent_of_strongest": "<1", "kinetic_energy_and_motion": "H 90%; stretches N–H antisymmetrically"}, {"frequency_cm-1": 3528, "symmetry": "B2", "area_percent_of_strongest": 2, "kinetic_energy_and_motion": "H 91%; stretches N–H antisymmetrically"}], "optical_modes_by_where_symmetry_allows_them": {"Raman": "21A", "Raman and infrared": "20B1 + 20B2 + 20B3"}, "mean_electronic_permittivity": 5.32}, "structure": {"cell": {"a": 5.922, "b": 6.651, "c": 9.5}, "sites": [["Cu", "4a", 0.0876, 0.2397, 0.1295], ["C", "4a", 0.0841, 0.0665, 0.7953], ["N", "4a", 0.0013, 0.0905, 0.6674], ["H", "4a", 0.0951, 0.0618, 0.5801], ["H", "4a", 0.1578, 0.6436, 0.846], ["S", "4a", 0.0889, 0.6066, 0.5619], ["S", "4a", 0.14, 0.0183, 0.3152]], "relaxed_in": "r²SCAN", "starting_structure": "a calculated one from the Materials Project"}, "ground_state": {"method": "r²SCAN", "program": "dft", "energy_above_hull_meV_per_atom": 93, "magnetic_order": "none"}, "notes_on_the_results": {"notes": ["Its lines under 50 cm⁻¹ aren't counted among the strongest, in the shares or in the efficiencies. They lie close to the laser's own line, and their areas go nearly as the inverse square of an unsure frequency. As calculated, and in percent of the strongest line above 50 cm⁻¹, the area is 9 at 48 cm⁻¹.", "In the vibration at 1397 cm⁻¹, with the largest move of an atom taken as 0.1 Å, the first-order changes of length include +0.11 Å for C–N (1.32 Å long) and −0.04 Å for C–S (1.72 to 1.74 Å long).", "For the three strongest lines above 50 cm⁻¹, the sites with at least 15% of the kinetic energy are: C (58%) and N (22%) in the A line at 1397 cm⁻¹; S1 (26%), N (25%) and S2 (23%) in the A line at 614 cm⁻¹; S2 (58%) in the A line at 270 cm⁻¹. An element's sites are numbered in the structure's order.", "With a least direct gap of only 1.85 eV in r²SCAN, the Raman strengths are rough, and in our test a gap of 1.2 eV gave ZnO the wrong strongest line. They grow fast as a gap narrows, so any error in the gap shows in them, and a laser of 2.33 eV that is near the real gap, or above it, gives other strengths, by resonance."]}, "run_times": {"this_property": ["r²SCAN DFPT Γ-point phonons, permittivity and Born charges with their ground state (28 atoms, 36 k-points, further k-points of its own for the field's response): 2.1 min on 16 vCPUs (Intel Xeon).", "r²SCAN DFPT Raman tensors and χ⁽²⁾ with their ground state (28 atoms, 48 k-points, further k-points of its own for the field's response): 3.6 min on 16 vCPUs (Intel Xeon).", "Together these used 91 vCPU-minutes."]}}